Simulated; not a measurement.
{"formula": "Np4Ru7Ge6", "space_group": "Im-3m", "property": "Bader charges", "method": {"name": "r²SCAN, with Bader's analysis of the density", "program": "our DFT code", "known_error": "In our tests on over 100 crystals, our DFT code's and VASP's mean charges of an element differed by 0.01 e in the median, and by about 0.3 e at most, in perchlorates, where our DFT code's match a calculation with all the electrons."}, "notes": ["A Bader charge is not an oxidation state: in a salt it's usually smaller, and in an alloy it also counts how the atoms share the space.", "Our own script averages the atoms' charges, and gives any maximum of the density on a bond between two like atoms of a non-metal or metalloid to those atoms.", "Electrons between the atoms, as in an electride, count as an atom's unless the density has a maximum there.", "The values leave out spin–orbit coupling.", "The remaining notes are on the crystal's structure and ground state.", "A partly filled 5f shell has several states in r²SCAN, and a calculation can end in one that is up to 0.1 eV per atom above the lowest, with another gap and another ranking of the magnetic orders. In our tests, r²SCAN's volumes for metals with moments on uranium, plutonium or americium ran from 6% too small to 15% too large.", "The ground state's moments on neptunium are the spins alone, without the orbital moments that spin–orbit coupling brings. The real moments on neptunium, and their order, may be quite different, and in many such metals they vanish.", "DFT can miss strong correlation in the 5f bands of neptunium, so the real states at the Fermi level may be quite different.", "r²SCAN can give a metal moments that are too large, or that the real one lacks, and can choose the wrong order."], "values": {"mean_charges_e": {"Np": 1.43, "Ru": -0.53, "Ge": -0.33}, "mean_basin_volumes_Å3": {"Np": 18.3, "Ru": 17.0, "Ge": 16.0}}, "structure": {"cell": {"a": 8.321}, "sites": [["Np", "8c", 0.25, 0.25, 0.25], ["Ru", "2a", 0, 0, 0], ["Ru", "12d", 0.25, 0, 0.5], ["Ge", "12e", 0.3117, 0, 0]], "relaxed_in": "r²SCAN", "starting_structure": "a calculated one from the Open Quantum Materials Database"}, "ground_state": {"method": "r²SCAN", "program": "our DFT code", "energy_above_hull_meV_per_atom": 0, "magnetic_order": "ferrimagnetic"}, "notes_on_the_results": {"notes": ["The remaining notes are on the crystal's structure and ground state.", "Spin–orbit coupling takes the ground state's density of states at the Fermi level from 0.50 to 0.62 per eV per atom."]}, "run_times": {"this_property": ["Our DFT code, r²SCAN single point with Bader charges (17 atoms, 7×7×7 k-mesh, spin-polarised): 37 s on 16 vCPUs (AMD EPYC)."]}}